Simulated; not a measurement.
{"material": "TiS on ZnO(000-1)", "family": "contacts to zinc oxide and gallium oxide", "design": {"semiconductor": "ZnO", "face": "(000-1)", "contact": "TiS"}, "name": "TiS on ZnO(000-1)", "semiconductor": "ZnO", "semiconductor_face": "(000-1)", "contact": "TiS", "contact_structure": "relaxed from COD 9008918", "contact_space_group": "P6_3/mmc", "spin": "none, so any magnetic order is left out", "terminating_element": null, "segregated_element": null, "method": "Periodic cells of alternating semiconductor and contact, each with two interfaces and its own orientation of the contact, which takes the strain. The learned potential PET-MAD chose each cell's endings and arrangement. Our DFT code then relaxed all but the semiconductor's middle in r²SCAN (PAW, 480 eV). A barrier joins r²SCAN's Fermi level to the bulk's HSE06 band edges through the electrostatic potential in that middle, with spin–orbit coupling in the valence edge. It is the named face's, and the interface energy is the mean of that face's and the opposite one's. The interface energy is against the bulk semiconductor and the strained contact, whose strain energy is the learned potential's, at the chemical potentials given, which are in the middle of any range that is left free, and against the pure element for any added atoms. That with no reservoir has each cell at the potentials that favour it least, of those that the two crystals allow. A relaxation has settled once its forces are under 0.12 eV/Å and the next step promises under 0.03 eV, or once they are under 0.35 eV/Å and two steps have gained under 0.03 eV.", "check_against_measurements": {"summary": "This method failed its comparison with measurements on such contacts. Against published electron barriers of 28 contacts on ZnO and β-Ga₂O₃, it was 0.57 eV off (root mean square), and 0.28 eV too low on average. The difference between two contacts was 0.75 eV off, which is worse than the 0.25 eV of predicting none, as it makes barriers vary with the metal far more than measured ones do. Compounds and interface energies are unchecked. That comparison came before the search was made to favour stoichiometric faces, and a rerun of most of its cases was still worse than predicting none. The calculated gaps of ZnO and β-Ga₂O₃ are only 2.50 and 4.19 eV, against a measured 3.35 (as quoted in Allen's thesis, University of Canterbury, 2008) and 4.88 (as quoted by Mock et al., Physical Review B 96, 245205, 2017), so hole barriers are probably too low. So these values are this method's, and aren't known to be a real contact's.", "properties": {}}, "notes": ["on this polar face the barrier is rough, as the potential's slope in the semiconductor's middle is followed in a straight line to the face", "every interface is clean and at 0 K; the search lets the outer 3 to 4 Å of each crystal mix, which for a reactive metal can take up most or all of the contact, as that may be only 11 Å thick", "the search is short and can miss the lowest arrangement, and the barriers have no image lowering or band bending", "the k-mesh is shifted to leave out the zone's centre, so states at a band's very edge aren't sampled; a negative barrier means that the Fermi level lies in the band, and its size is rough", "VASP supplied the band edges' small steps from the k-mesh to the true extrema, and the spin–orbit shift", "in choosing the cells, any more or less O than a stoichiometric face has was priced at whichever end of the semiconductor's range of chemical potentials favours it least", "the search could add or remove outer atoms, so the element that meets the contact needn't be the one that usually ends this face"], "caution": "Some of these results are doubtful; see the notes after them.", "electron_barrier_eV": -0.44, "hole_barrier_eV": 2.94, "hse06_band_gap_eV": 2.5, "interface_energy_J_per_m2": -3.4, "interface_energy_with_no_reservoir_J_per_m2": 0.42, "values_are": "means over the cells", "cells_without_a_result": 0, "barrier_standard_error_eV": 0.27, "barrier_standard_error_is": "from the 0.27 eV by which such a contact's cells usually scatter", "chemical_potentials_against_the_elements_eV": {"Zn": -1.64, "O": -1.64, "Ti": -1.59, "S": -1.59}, "cells": [{"contact_face": "(0001)", "contact_strains_percent": [-0.9, -0.9], "area_angstrom2": 27.3, "formula": "O28S12Ti14Zn22", "electron_barrier_eV": -0.44, "hole_barrier_eV": 2.94, "interface_energy_J_per_m2": -3.4, "rough_electron_barrier_at_the_opposite_face_eV": 0.02, "depth_of_the_deepest_atom_whose_bonding_differs_from_the_bulks_angstrom": 5.1, "k_mesh": [6, 6, 1], "largest_force_eV_per_angstrom": 0.142, "relaxation_settled": true, "thickest_mixed_layer_angstrom": 0.8, "contact_atoms": 26, "contact_atoms_over_3.6_angstrom_from_the_semiconductors": 15, "structure_from_the_learned_potential": {"lattice_angstrom": [[4.858, 2.805, 0.0], [-4.858, 2.805, 0.0], [3.329, -0.072, 35.49]], "species": ["Ti", "Ti", "Ti", "S", "S", "S", "Ti", "Ti", "O", "O", "O", "Ti", "O", "O", "Zn", "O", "O", "Zn", "Zn", "Zn", "Zn", "Zn", "O", "O", "O", "Zn", "Zn", "Zn", "O", "O", "O", "Zn", "Zn", "Zn", "O", "O", "O", "Zn", "Zn", "Zn", "O", "O", "O", "Zn", "Zn", "Zn", "O", "O", "O", "Zn", "Zn", "Zn", "O", "O", "O", "Zn", "O", "O", "O", "Ti", "Ti", "S", "S", "S", "Ti", "Ti", "Ti", "S", "S", "S", "Ti", "Ti", "Ti", "S", "S", "S"], "cartesian_positions_angstrom": [[1.475, 2.808, -15.103], [-4.925, 2.943, -15.103], [-1.701, 2.859, -15.081], [-1.676, 4.77, -13.654], [1.515, 4.69, -13.652], [-0.115, 1.945, -13.481], [1.505, 2.669, -11.719], [-4.786, 2.988, -11.714], [-2.816, 3.508, -11.545], [0.052, 3.997, -11.092], [3.054, 3.584, -11.093], [-1.385, 2.681, -10.694], [0.346, 1.682, -10.345], [-1.955, 3.01, -9.028], [1.214, 1.175, -8.481], [-0.163, 0.063, -7.6], [1.487, 2.925, -7.601], [-1.771, 1.291, -7.638], [-0.381, 3.703, -7.644], [-1.611, 2.806, -5.662], [0.017, 0.034, -5.528], [1.602, 2.779, -5.53], [1.636, 0.93, -4.92], [-1.634, 0.917, -4.912], [0.012, 3.767, -4.914], [1.619, 0.935, -2.929], [-1.619, 0.935, -2.929], [0.0, 3.74, -2.929], [-1.619, 2.805, -2.296], [0.0, 0.0, -2.296], [1.619, 2.805, -2.296], [-1.619, 2.805, -0.316], [0.0, 0.0, -0.316], [1.619, 2.805, -0.316], [1.619, 0.935, 0.316], [-1.619, 0.935, 0.316], [0.0, 3.74, 0.316], [1.619, 0.935, 2.296], [-1.619, 0.935, 2.296], [0.0, 3.74, 2.296], [-1.619, 2.805, 2.929], [0.0, 0.0, 2.929], [1.619, 2.805, 2.929], [-1.621, 2.801, 4.876], [-0.002, -0.004, 4.876], [1.618, 2.801, 4.918], [1.618, 0.91, 5.548], [-1.602, 0.943, 5.549], [-0.02, 3.747, 5.549], [-3.24, 3.676, 7.494], [-0.05, 3.761, 7.495], [-1.571, 0.956, 7.495], [1.618, 2.798, 7.902], [-1.621, 2.799, 8.29], [-0.001, 5.603, 8.29], [1.617, 2.794, 9.85], [-3.239, 1.886, 10.158], [-0.026, 1.849, 10.159], [-1.597, 4.655, 10.16], [-1.622, 2.796, 10.351], [-0.001, 5.601, 10.352], [-3.242, 3.725, 12.423], [-0.009, 3.733, 12.425], [3.24, 3.733, 12.426], [1.614, 2.796, 13.886], [-1.624, 2.796, 13.909], [-0.003, 5.601, 13.91], [1.615, 4.661, 15.555], [-1.628, 4.668, 15.555], [-0.001, 1.864, 15.555], [-1.625, 2.796, 17.149], [-0.004, 5.604, 17.149], [1.619, 2.795, 17.151], [3.231, 3.738, 18.749], [0.007, 3.725, 18.733], [-3.251, 3.731, 18.748]]}, "structure_relaxed_in_r2scan": {"lattice_angstrom": [[4.858, 2.805, 0.0], [-4.858, 2.805, 0.0], [3.346, -0.076, 35.504]], "species": ["Ti", "Ti", "Ti", "S", "S", "S", "Ti", "Ti", "O", "O", "O", "Ti", "O", "O", "Zn", "O", "O", "Zn", "Zn", "Zn", "Zn", "Zn", "O", "O", "O", "Zn", "Zn", "Zn", "O", "O", "O", "Zn", "Zn", "Zn", "O", "O", "O", "Zn", "Zn", "Zn", "O", "O", "O", "Zn", "Zn", "Zn", "O", "O", "O", "Zn", "Zn", "Zn", "O", "O", "O", "Zn", "O", "O", "O", "Ti", "Ti", "S", "S", "S", "Ti", "Ti", "Ti", "S", "S", "S", "Ti", "Ti", "Ti", "S", "S", "S"], "cartesian_positions_angstrom": [[1.485, 2.85, -15.14], [-4.957, 2.908, -15.138], [-1.718, 2.869, -15.11], [-1.711, 4.775, -13.665], [1.493, 4.712, -13.663], [-0.121, 1.947, -13.534], [1.498, 2.672, -11.769], [-4.795, 2.989, -11.771], [-2.776, 3.48, -11.531], [0.053, 3.998, -11.105], [3.05, 3.573, -11.106], [-1.378, 2.673, -10.707], [0.358, 1.671, -10.375], [-1.929, 2.989, -9.014], [1.22, 1.17, -8.529], [-0.161, 0.058, -7.618], [1.492, 2.921, -7.618], [-1.766, 1.297, -7.656], [-0.383, 3.693, -7.656], [-1.602, 2.798, -5.637], [0.019, 0.032, -5.548], [1.604, 2.777, -5.548], [1.641, 0.925, -4.923], [-1.631, 0.908, -4.904], [0.02, 3.767, -4.904], [1.619, 0.935, -2.929], [-1.619, 0.935, -2.929], [0.0, 3.74, -2.929], [-1.619, 2.805, -2.296], [0.0, 0.0, -2.296], [1.619, 2.805, -2.296], [-1.619, 2.805, -0.316], [0.0, 0.0, -0.316], [1.619, 2.805, -0.316], [1.619, 0.935, 0.316], [-1.619, 0.935, 0.316], [0.0, 3.74, 0.316], [1.619, 0.935, 2.296], [-1.619, 0.935, 2.296], [0.0, 3.74, 2.296], [-1.619, 2.805, 2.929], [0.0, 0.0, 2.929], [1.619, 2.805, 2.929], [-1.62, 2.801, 4.885], [-0.001, -0.004, 4.885], [1.619, 2.801, 4.934], [1.619, 0.908, 5.544], [-1.6, 0.943, 5.545], [-0.02, 3.748, 5.544], [-3.24, 3.67, 7.508], [-0.057, 3.766, 7.508], [-1.565, 0.961, 7.509], [1.618, 2.799, 7.893], [-1.621, 2.799, 8.278], [-0.001, 5.603, 8.277], [1.618, 2.797, 9.832], [-3.239, 1.898, 10.136], [-0.031, 1.844, 10.136], [-1.591, 4.651, 10.137], [-1.619, 2.798, 10.401], [-0.0, 5.601, 10.4], [-3.242, 3.715, 12.385], [-0.018, 3.744, 12.382], [3.253, 3.746, 12.386], [1.618, 2.797, 13.854], [-1.62, 2.806, 13.892], [-0.005, 5.602, 13.893], [1.618, 4.664, 15.529], [-1.627, 4.673, 15.53], [0.001, 1.866, 15.531], [-1.618, 2.802, 17.128], [-0.006, 5.602, 17.128], [1.615, 2.799, 17.129], [3.232, 3.738, 18.726], [0.006, 3.729, 18.724], [-3.247, 3.736, 18.73]]}}], "notes_on_the_results": {"notes": ["in cell 1 one or more of the contact's atoms have at least four O neighbours, as in their oxide, which the mixed layer's thickness can miss; the barrier is that of this reacted interface", "in cell 1 the two interfaces together hold much more O than the semiconductor's formula gives, as the search could add and remove atoms; a real contact with less O to draw on could have another barrier", "at electron barriers under 0.37 eV the Fermi level is inside r²SCAN's own conduction band, whose electrons may hold the barrier up", "a negative interface energy may mean that the two crystals gain by reacting, or may come from where a free chemical potential was put in its range. The barrier is that of the arrangements found, and another search could give a different one", "the search could add or remove atoms at the chemical potentials given, as if from a reservoir, and the interface energy includes what that gained; had the two crystals been their only source, with pure elements left over, the same cells would give 0.42 J/m², or less if those elements reacted in turn"]}, "run_times": ["structure search with the learned potential PET-MAD, 2 runs (76 to 181 atoms): 265 to 682 s each on 16 vCPUs (AMD EPYC).", "r²SCAN relaxation in our DFT code (76 atoms): 651 s on 16 vCPUs (Intel Xeon).", "r²SCAN single point in our DFT code (76 atoms): 168 s on 16 vCPUs (Intel Xeon)."]}